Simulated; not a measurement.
{"series": "Capture at the levels of Ni_Sn in rutile SnO₂", "what_changes": "the charge", "about": "These values are gathered from the members' own records, and the series may have further members that aren't given here. A pair of members is compared in the methods that have both. The methods disagree on it if two put it in opposite orders, each by more than any stated margin, and it's otherwise too close to tell if one is within that margin. Signs are counted likewise. A percentage is null where the mean size is within the margin. Agreement between methods doesn't show that they're right.", "quantities": [{"quantity": "the level above the valence band, in eV", "methods_and_checks": ["DFT, in supercells of 120 to 224 sites, with the screened hybrid HSE06, r²SCAN with 1/ε∞ of exact exchange (DD-r²SCAN), the middle-range hybrid HISS and plain r²SCAN. Each has its own band edges and its own curves, along the line between the two charges' minima. A small v is a vacancy. HSE06's levels passed their lab check, missing 55 measured ones, mostly in Si, Ge and GaN, by 0.13 eV on average (10% of the gap), while HISS's and r²SCAN's failed it. HSE06's differences within a host missed by 0.14 eV, nearly their own mean size, its only three in oxides were about 0.4 eV too shallow, and no gate oxide or silicon nitride was checked."], "members": [{"member": "(+1/0)", "note": "Its own record has further notes.", "HSE06": 0.36, "DD-r²SCAN": 1.03, "HISS": 1.04}, {"member": "(0/-1)", "note": "Its own record has further notes.", "HSE06": 1.31, "DD-r²SCAN": 1.52, "HISS": 1.52, "r²SCAN": 1.08}, {"member": "(-1/-2)", "note": "Its own record has further notes.", "HSE06": 1.99, "DD-r²SCAN": 2.35, "HISS": 2.22, "r²SCAN": 1.52}], "agreement": {"margin": 0.03, "all methods": {"on_each_member's_sign": {"agree": 3, "disagree": 0}, "on_each_pair's_order": {"agree": 3, "disagree": 0}}, "DD-r²SCAN against HSE06": {"on_each_member's_sign": {"agree": 3, "disagree": 0}, "on_each_pair's_order": {"agree": 3, "disagree": 0}, "mean_difference": 0.413, "mean_absolute_difference_as_percent_of_the_mean_size": 33.9, "mean_absolute_difference_in_changes_between_members_as_percent_of_their_mean_size": 28.2}, "HISS against HSE06": {"on_each_member's_sign": {"agree": 3, "disagree": 0}, "on_each_pair's_order": {"agree": 3, "disagree": 0}, "mean_difference": 0.373, "mean_absolute_difference_as_percent_of_the_mean_size": 30.6, "mean_absolute_difference_in_changes_between_members_as_percent_of_their_mean_size": 28.8}, "r²SCAN against HSE06": {"on_each_member's_sign": {"disagree": 0}, "on_each_pair's_order": {"disagree": 0}, "mean_difference": -0.35, "mean_absolute_difference_as_percent_of_the_mean_size": 21.2, "mean_absolute_difference_in_changes_between_members_as_percent_of_their_mean_size": 35.3}}}, {"quantity": "the mean of the two charges' relaxation energies, in eV", "methods_and_checks": ["DFT, in supercells of 120 to 224 sites, with the screened hybrid HSE06, r²SCAN with 1/ε∞ of exact exchange (DD-r²SCAN), the middle-range hybrid HISS and plain r²SCAN. Each has its own band edges and its own curves, along the line between the two charges' minima. A small v is a vacancy. These missed their lab check: 20 in HSE06, mostly in GaN, were too large by 0.17 eV on average (53% of their mean), as an offset and not a factor, though changes within a host were good to 28%."], "members": [{"member": "(+1/0)", "note": "Its own record has further notes. HSE06's rests on an extended curve.", "HSE06": 0.99, "DD-r²SCAN": 1.09, "HISS": 1.18}, {"member": "(0/-1)", "note": "Its own record has further notes.", "HSE06": 0.89, "DD-r²SCAN": 0.97, "HISS": 1.01}, {"member": "(-1/-2)", "note": "Its own record has further notes.", "HSE06": 0.72, "DD-r²SCAN": 0.78, "HISS": 0.82, "r²SCAN": 0.6}]}, {"quantity": "the classical barrier to capturing an electron, in eV, where the level is in the gap and the curves give one under 2.5", "methods_and_checks": ["DFT, in supercells of 120 to 224 sites, with the screened hybrid HSE06, r²SCAN with 1/ε∞ of exact exchange (DD-r²SCAN), the middle-range hybrid HISS and plain r²SCAN. Each has its own band edges and its own curves, along the line between the two charges' minima. A small v is a vacancy. These missed their lab check: half of 16 in HSE06 were 0.12 to 2.3 eV where the measured activation energy is under 0.09, so a high one doesn't show that the real capture is slow."], "members": [{"member": "(+1/0)", "note": "Its own record has further notes."}, {"member": "(0/-1)", "note": "Its own record has further notes. HSE06's, DD-r²SCAN's and HISS's rest on an extended curve.", "r²SCAN": 0.0}, {"member": "(-1/-2)", "note": "Its own record has further notes.", "HSE06": 0.01, "r²SCAN": 0.05}]}, {"quantity": "the classical barrier to capturing a hole, in eV, where the level is in the gap and the curves give one under 2.5", "methods_and_checks": ["DFT, in supercells of 120 to 224 sites, with the screened hybrid HSE06, r²SCAN with 1/ε∞ of exact exchange (DD-r²SCAN), the middle-range hybrid HISS and plain r²SCAN. Each has its own band edges and its own curves, along the line between the two charges' minima. A small v is a vacancy. These missed their lab check: half of 16 in HSE06 were 0.12 to 2.3 eV where the measured activation energy is under 0.09, so a high one doesn't show that the real capture is slow."], "members": [{"member": "(+1/0)", "note": "Its own record has further notes.", "DD-r²SCAN": 0.0, "HISS": 0.0}, {"member": "(0/-1)", "note": "Its own record has further notes.", "HSE06": 0.07, "HISS": 0.08, "r²SCAN": 0.04}, {"member": "(-1/-2)", "note": "Its own record has further notes. r²SCAN's rests on an extended curve."}]}]}